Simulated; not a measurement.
{"formula": "Cs2RaAm2O7", "space_group": "I4/mmm", "property": "relaxed structure and formation energy", "method": {"name": "r²SCAN", "program": "dft", "known_error": "On compounds of Pa to Cm in our tests, with or without rVV10, it missed over 50 measured formation enthalpies by 0.07 to 0.08 eV per atom and 147 volumes by 2.2% on average."}, "notes": ["DFT took every step of the relaxation. No distortion of lower symmetry was looked for, except any that an order of spins or orbitals brings, so the crystal may be unstable against one.", "The values with spin–orbit coupling rest on a further run, with no atom moved and the spins started along c. All the others leave it out. With Pa to Cm we haven't tested the coupling's effect on the formation energy against measurement, and it can differ much between functionals and between programs.", "The hull is built from a list of measured and predicted phases of these elements, in the same method. Most of those were relaxed by a learned potential and then loosely by DFT, which in a few left the potential's cell as it was.", "In our tests the cohesive energies of Th to Cm missed by up to 1 eV per atom.", "The density takes Am's mass number as 243.", "A label such as O1 counts that element's sites, in the structure's order.", "Our list of phases has no other structure of this formula, so none was compared.", "Nearly all the compounds of Am and Ra from which the hull is built are copies of like elements' compounds, so a missing competing phase is likelier than usual.", "A partly filled 5f shell has several states in r²SCAN, and a calculation can end in one that is up to 0.1 eV per atom above the lowest, with another gap and another ranking of the magnetic orders. In our tests against measurement, r²SCAN bound trivalent americium too weakly, by about 0.8 eV for each Am atom, and tetravalent by 0.4. So it can make americium divalent where it really isn't.", "The moments on americium are the spins alone, without the orbital moment, which opposes the spin and is usually as large or larger. The real moments on americium, and their order, may be quite different, or they may vanish.", "Radium and americium have no stable isotopes, so this crystal is radioactive.", "Its gap is called direct or indirect in the zone of the magnetic cell, which is twice as large as the crystal's primitive cell and folds its bands. r²SCAN puts the filled 5f levels of americium too high and the empty ones too low, so the real gap may be much wider than r²SCAN's, as it was by 1.5 to 2 eV in our tests of three dioxides.", "With spin–orbit coupling a gap in r²SCAN is usually too narrow, so it needn't be nearer the real one than the gap without.", "r²SCAN can choose the wrong magnetic order, or give one to a crystal that really has none."], "structure": {"cell": {"a": 4.377, "c": 23.591}, "sites": [["Cs", "4e", 0, 0, 0.1913], ["Ra", "2a", 0, 0, 0], ["Am", "4e", 0, 0, 0.4081], ["O", "2b", 0, 0, 0.5], ["O", "4e", 0, 0, 0.3252], ["O", "8g", 0, 0.5, 0.0862]], "relaxed_in": "r²SCAN", "before_relaxation": {"source": "a guess, made by putting other elements into another crystal's structure, with its cell estimated from like compounds, by learned potentials and a fit to DFT's volumes", "left_out_as_compressed": true, "compared_with": "the relaxed cell, which is over 3% larger"}}, "values": {"formation_energy_eV_per_atom": -2.517, "energy_above_hull_meV_per_atom": 0, "cohesive_energy_eV_per_atom": 4.79, "band_gap_eV": 1.16, "gap_is_direct": true, "least_direct_gap_eV": 1.16, "density_g_per_cm3": 8.01, "volume_Å3_per_atom": 18.83, "magnetic_order": "antiferromagnetic", "kind_of_order_is_decided_in_this_method": true, "net_moment_μB_per_formula_unit": 0.0, "formation_energy_with_spin_orbit_eV_per_atom": -2.615, "band_gap_with_spin_orbit_eV": 0.93, "dimensions_of_bonding": 3, "is_polar": false, "nearest_neighbours_Å": {"Am–O": 1.96, "Ra–O": 2.99, "Cs–O": 3.12}, "neighbours": {"Cs": "9 O (4 at 3.12, 1 at 3.16 and 4 at 3.31 Å)", "Ra": "12 O (8 at 2.99 and 4 at 3.10 Å) [RaO₁₂ cuboctahedron]", "Am": "6 O (1 at 1.96, 1 at 2.17 and 4 at 2.19 Å) [AmO₆ octahedron, uneven bonds, angles 86 to 94°]", "O1": "2 Am at 2.17 Å (180° apart) and 4 Ra at 3.10 Å", "O2": "1 Am at 1.96 Å and 5 Cs (4 at 3.12 and 1 at 3.16 Å)", "O3": "2 Am at 2.19 Å (173° apart), 2 Ra at 2.99 Å and 2 Cs at 3.31 Å"}, "shortest_distances_of_other_pairs_Å": {"Ra–Am": 3.78, "Cs–Am": 3.88}, "lowest_mixture_of_other_formulas": [{"formula": "Cs2AmO4", "space_group": "I4/mmm", "share_of_atoms": 0.583, "formation_energy_eV_per_atom": -2.118, "structure_is_by_analogy": true}, {"formula": "RaAmO3", "space_group": "R-3c", "share_of_atoms": 0.417, "formation_energy_eV_per_atom": -3.024, "structure_is_by_analogy": true}], "energy_above_that_mixture_meV_per_atom": -22}, "notes_on_the_results": {"notes": ["Through its 12 O, Ra shares faces with 4 Ra and 8 Am, and corners with 4 Ra. Through its 6 O, Am shares faces with 4 Ra, and corners with 5 Am (Am–O–Am 173 to 180°). That count leaves out Cs.", "The formation energy is relative to bcc Cs, bcc Ra, distorted double hcp Am (antiferromagnetic in r²SCAN, unlike the real metal) and O₂ molecules.", "The relaxed crystal is itself among the listed phases, one built by analogy with a form of Cs₂BaU₂O₇."]}, "run_times": {"relaxation_and_ground_state": ["r²SCAN single point, 10 runs (spin-polarised): from 18 s (24 atoms, 32 k-points, light settings) to 1.8 min (12 atoms, 243 k-points) on 4 vCPUs, summing to 7.1 min.", "r²SCAN single point, 11 runs (spin-polarised): from 10 s (12 atoms, 64 k-points, light settings) to 62 s (24 atoms, 100 k-points) on 16 vCPUs, summing to 5.6 min.", "r²SCAN relaxation, 2 runs (spin-polarised, 7 steps): 59 s (24 atoms, 24 k-points) and 66 s (12 atoms, 100 k-points) on 16 vCPUs (Intel Xeon).", "r²SCAN single point with band energies, 6 runs (24 atoms, spin-polarised): from 18 s (100 k-points, bands at 8 k-points) to 1.7 min (100 k-points, bands at 50 k-points) on 16 vCPUs, summing to 4.5 min.", "r²SCAN+SOC single point with band energies, 2 runs (24 atoms, 24 k-points): 5.9 min (bands at 13 k-points) and 15 min (with a search for the band edges over many further k-points) on 16 vCPUs.", "Together these used 9.2 vCPU-hours."]}}